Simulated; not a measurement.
{"formula": "Y2Si(PO4)2(P2O7)", "space_group": "P2_12_12", "property": "piezoelectric response", "method": {"name": "r²SCAN, from the Berry phases and stresses of strained cells, the Born charges and the vibrations at Γ, at 0 K", "program": "dft", "known_error": "In our tests of r²SCAN on three crystals like wurtzite, d₃₃ was 2 to 20% from the measured one, and a soft crystal's coefficients, or those whose electrons' and atoms' parts largely cancel, can be much further off."}, "notes": ["The coefficients are the independent ones of one domain, in Voigt's notation, with x along a and y in the plane of a and b. e is for a held strain, and d for a free crystal. Both change sign in the inverted crystal.", "The remaining notes are on the crystal's structure and ground state.", "The gap in r²SCAN is typically 20 to 30% too narrow, by our tests."], "caution": "Some of these results are doubtful; see the notes after them.", "structure": {"cell": {"a": 7.008, "b": 16.356, "c": 5.461}, "sites": [["Y", "4c", 0.0938, 0.2837, 0.1324], ["Si", "2a", 0, 0, 0.5374], ["P", "4c", 0.088, 0.1692, 0.686], ["P", "4c", 0.1349, 0.4273, 0.6507], ["O", "2b", 0, 0.5, 0.5707], ["O", "4c", 0.0717, 0.0726, 0.7176], ["O", "4c", 0.0773, 0.7922, 0.8308], ["O", "4c", 0.0871, 0.1856, 0.4153], ["O", "4c", 0.093, 0.3981, 0.9033], ["O", "4c", 0.1226, 0.3656, 0.4512], ["O", "4c", 0.1645, 0.97, 0.3504], ["O", "4c", 0.2354, 0.6986, 0.1749]], "relaxed_in": "r²SCAN", "starting_structure": "a calculated one from the Materials Project"}, "values": {"largest_longitudinal_e_C_per_m2": null, "largest_longitudinal_d_pC_per_N": null, "largest_shear_d_pC_per_N": null, "size_of_hydrostatic_d_pC_per_N": null, "largest_longitudinal_g_mV_m_per_N": null, "largest_thickness_coupling_k2_percent": null, "largest_shear_thickness_coupling_k2_percent": null, "largest_clamped_film_e31f_C_per_m2": null, "largest_harvesting_figure_GPa": null, "e_C_per_m2": null, "d_pC_per_N": null}, "ground_state": {"method": "r²SCAN", "program": "dft", "energy_above_hull_meV_per_atom": 11, "magnetic_order": "none"}, "notes_on_the_results": {"notes": ["No reliable coefficients were found. With the atoms free, the lowest eigenvalue of the elastic constants, which counts a shear's constant twice, is −146.2 GPa. That rests on the vibration at 25 cm⁻¹, a small error in which would change it greatly, so the calculation can't tell whether the crystal is mechanically stable. The lowest eigenvalue belongs to the strain ε₄, with x along a and y in the plane of a and b. What the strained cells gave in r²SCAN follows. Those numbers are for a cell that is held in this shape, and don't count as results. Elastic constants, with the atoms free and no field: C₁₁ = 158, C₁₂ = 30.0, C₁₃ = 16.8, C₂₂ = 129, C₂₃ = 33.9, C₃₃ = 58.7, C₄₄ = −73.1, C₅₅ = 23.3 and C₆₆ = 36.5 GPa. Piezoelectric stress coefficients, with x along a and y in the plane of a and b: e₁₄ = 0.45, e₂₅ = 0.05 and e₃₆ = 0.02 C/m².", "The lowest vibration at Γ, at 21 cm⁻¹, is too near zero to tell whether the crystal would distort."]}, "run_times": {"this_property": ["r²SCAN DFPT Γ-point phonons, permittivity and Born charges with their ground state (44 atoms, 18 k-points, further k-points of its own for the field's response): 3.1 min on 16 vCPUs (AMD EPYC).", "r²SCAN single point with Berry-phase polarisation, 7 runs (44 atoms, 40 k-points): 16 to 29 s each on 16 vCPUs (AMD EPYC), summing to 2.5 min.", "Together these used 90 vCPU-minutes."]}}